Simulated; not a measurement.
{"formula": "Ir5Zn", "space_group": "P4/mmm", "property": "relaxed structure and formation energy", "method": {"name": "r²SCAN", "program": "dft", "known_error": "On alloys and other crystals with few anions or none in our tests, it missed measured formation enthalpies by 0.05 eV per atom and volumes by 1.5% on average. Its competing phases and elements may have used any of our builds. Put on one zero, their energies agreed within 0.13 meV per atom in nine of ten, but about one magnetic run in fifty ended in another state."}, "notes": ["A learned potential took the relaxation's first steps, and DFT finished it. No distortion of lower symmetry was looked for, except any that an order of spins or orbitals brings, so the crystal may be unstable against one.", "The values with spin–orbit coupling rest on a further run, with no atom moved. All the others leave it out.", "The hull is built from a list of measured and predicted phases of these elements, in the same method. Most of those were relaxed by a learned potential and then loosely by DFT, which in a few left the potential's cell as it was.", "In our tests the cohesive energies of 22 transition metals missed by 0.4 eV per atom on average, and a compound carries its elements' errors in proportion.", "The states at the Fermi level are averaged over about 0.1 eV.", "A label such as Ir1 counts that element's sites, in the structure's order.", "The formation energy is relative to fcc Ir and hcp Zn.", "Our list of phases has no other structure of this formula, so none was compared."], "values": {"formation_energy_eV_per_atom": -0.043, "energy_above_hull_meV_per_atom": 38, "cohesive_energy_eV_per_atom": 6.22, "band_gap_eV": 0.0, "states_at_fermi_level_per_eV_per_atom": 0.9, "unenhanced_sommerfeld_coefficient_mJ_per_K2_per_mol_of_atoms": 2.12, "density_g_per_cm3": 20.15, "volume_Å3_per_atom": 14.1, "magnetic_order": "none", "formation_energy_with_spin_orbit_eV_per_atom": -0.048, "band_gap_with_spin_orbit_eV": 0.0, "states_at_fermi_level_with_spin_orbit_per_eV_per_atom": 0.92, "dimensions_of_bonding": 3, "is_polar": false, "nearest_neighbours_Å": {"Ir–Ir": 2.68, "Ir–Zn": 2.71}, "neighbours": {"Ir1": "12 Ir (4 at 2.72 and 8 at 2.73 Å) [cuboctahedron]", "Ir2": "8 Ir (4 at 2.68 and 4 at 2.72 Å) and 4 Zn at 2.71 Å [cuboctahedron]", "Ir3": "12 Ir (4 at 2.68, 4 at 2.72 and 4 at 2.73 Å) [cuboctahedron]", "Zn": "8 Ir at 2.71 Å and 4 Zn at 2.72 Å [cuboctahedron]"}, "lowest_mixture_of_other_formulas": [{"formula": "Ir3Zn", "space_group": "Imm2", "share_of_atoms": 0.667, "formation_energy_eV_per_atom": -0.122, "structure_is_from": "OQMD"}, {"formula": "Ir", "share_of_atoms": 0.333}], "energy_above_that_mixture_meV_per_atom": 38}, "structure": {"cell": {"a": 2.725, "c": 11.394}, "sites": [["Ir", "1a", 0, 0, 0], ["Ir", "2g", 0, 0, 0.3329], ["Ir", "2h", 0.5, 0.5, 0.1693], ["Zn", "1d", 0.5, 0.5, 0.5]], "relaxed_in": "r²SCAN", "before_relaxation": {"source": "a calculated one from the Alexandria database", "space_group": "P4/mmm", "cell": {"a": 2.749, "c": 11.499}, "sites": [["Ir", "1a", 0, 0, 0], ["Ir", "2g", 0, 0, 0.3319], ["Ir", "2h", 0.5, 0.5, 0.1689], ["Zn", "1d", 0.5, 0.5, 0.5]]}}, "notes_on_the_results": {"notes": ["The relaxed crystal is itself among the listed phases, one from Alexandria.", "No lower state came from starting with parallel or opposed spins."]}, "run_times": {"relaxation_and_ground_state": ["The learned potential PET-MAD, first guess at the structure, which DFT may not use (6 atoms): 11 s on 4 vCPUs (AMD EPYC).", "r²SCAN single point, 19 runs: from 7 s (6 atoms, 507 k-points, light settings) to 28 s (12 atoms, 196 k-points, spin-polarised, light settings) on 4 vCPUs (AMD EPYC), summing to 4.2 min.", "r²SCAN relaxation (6 atoms, 484 k-points, 5 steps): 14 s on 4 vCPUs (AMD EPYC).", "r²SCAN relaxation (6 atoms, 972 k-points, 5 steps): 8 s on 16 vCPUs (AMD EPYC).", "r²SCAN single point with band energies (6 atoms, 512 k-points, bands at 241 k-points): 21 s on 4 vCPUs (AMD EPYC).", "r²SCAN single point with density of states (6 atoms, 363 k-points, 2,904-point k-mesh for the density of states): 14 s on 4 vCPUs (AMD EPYC).", "r²SCAN+SOC single point with density of states (6 atoms, 363 k-points, 2,904-point k-mesh for the density of states): 18 s on 16 vCPUs (AMD EPYC).", "Together these used 28 vCPU-minutes."]}}